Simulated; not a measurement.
{"formula": "Zr6Ni7Al16", "space_group": "Fm-3m", "property": "Bader charges", "method": {"name": "r²SCAN, with Bader's analysis of the density", "program": "our DFT code", "known_error": "In our tests on over 100 crystals, our DFT code's and VASP's mean charges of an element differed by 0.01 e in the median, and by about 0.3 e at most, in perchlorates, where our DFT code's match a calculation with all the electrons."}, "notes": ["Sites are numbered by element in the order of the structure's list, and are given only where an element's atoms differ by 0.05 e or more.", "A Bader charge is not an oxidation state: in a salt it's usually smaller, and in an alloy it also counts how the atoms share the space.", "Our own script averages the atoms' charges, and gives any maximum of the density on a bond between two like atoms of a non-metal or metalloid to those atoms.", "Electrons between the atoms, as in an electride, count as an atom's unless the density has a maximum there."], "values": {"mean_charges_e": {"Zr": 1.13, "Ni": -3.05, "Al": 0.91}, "charges_of_unlike_sites_e": {"Ni1": -3.31, "Ni2": -3.01, "Al1": 1.05, "Al2": 0.77}, "mean_basin_volumes_Å3": {"Zr": 16.1, "Ni": 24.0, "Al": 10.6}}, "structure": {"cell": {"a": 12.017}, "sites": [["Zr", "24e", 0.3081, 0, 0], ["Ni", "4a", 0, 0, 0], ["Ni", "24d", 0, 0.25, 0.25], ["Al", "32f", 0.1191, 0.1191, 0.1191], ["Al", "32f", 0.333, 0.333, 0.333]], "relaxed_in": "r²SCAN", "starting_structure": "a calculated one from the Materials Project"}, "ground_state": {"method": "r²SCAN", "program": "our DFT code", "energy_above_hull_meV_per_atom": 0, "magnetic_order": "none"}, "run_times": {"this_property": ["Our DFT code, r²SCAN single point with Bader charges (29 atoms, 6×6×6 k-mesh): 25 s on 16 vCPUs (AMD EPYC)."]}}